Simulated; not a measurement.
{"material": "amorphous Sn₅₅In₂₆Al₁₉ oxide", "family": "amorphous oxide semiconductors", "design": {"base": "Sn", "second": "Al", "second_percent": 19, "third": "In", "third_percent": 26, "fourth": null, "fourth_percent": 0}, "nominal_atomic_percent": {"Al": 6.85, "In": 9.37, "O": 63.96, "Sn": 19.82}, "method": "The learned potential PET-MAD-S 1.6 cooled 6 melts of about 99 atoms (starting temperature 3500 to 3900 K) at 77 to 86 K/ps, with its pressure corrected to DFT's, to 45% of their starting temperature, and then to 300 K in a few ps. r²SCAN+rVV10 then relaxed each glass's atoms and volume at 0 K. Springs kept the hot anions from pairing. So fast a quench leaves more disorder than a real glass has, and the composition may really crystallise or unmix. VASP then calculated the cells in r²SCAN+rVV10 at one k-point, without spin. A cell counts as relaxed if no force is over 0.15 eV/Å. A learned potential proposes how the ions follow a strain or a field, and directions in which it slides are pinned. That can leave one cell's modulus a fifth too high. The moduli are Voigt's averages, an upper bound. Neighbours are counted within 1.32 times the cation's usual distance to its three nearest anions, and their means are over the cations. The mean bond length averages each kind of bond's median. The formation energy is from the elements' crystals and molecules, whose runs had their own cutoff and k-meshes, with no correction. The electrons' responses are plain r²SCAN's. ε∞ is from our DFT code, by perturbation theory on a 3×3×3 mesh, with the cells as VASP had relaxed them. The ions' part of κ is VASP's, with Born charges from a finite field at one k-point. The spectrum is VASP's, of independent electrons on a 3×3×3 mesh, with the empty bands raised by HSE06's shift. Tauc's line is fitted where α is 30,000 to 200,000 per cm, and no gap is given where it ends well below the cells' lowest transitions. The index is at 633 nm, from our DFT code's ε∞, with that spectrum's dispersion.", "check_against_measurements": {"summary": "Against measurements on dense films and bulk glasses of oxides and oxynitrides, this method's mean error, and its root-mean-square error in a change, were: density 1% low and 5% (45 cases); Young's modulus 18% low and 21% (29 cases); index 1% high and 3% (34 cases); dielectric constant κ 3% low and 37% (76 cases); Tauc gap 13% low and 23% (31 cases, and 1 with no value). Over amorphous materials of all sorts, they were 1% high and 2% for 50 bond lengths, and 1% high and 13% for 53 coordination numbers. No formation energy or thermal conductivity was compared. Those cases had ε∞ from VASP's finite field at one k-point, so the index and κ with our DFT code's ε∞ haven't been compared with measurements.", "properties": {"density": {"bar": "met", "least_change_taken_as_resolved": "12%"}, "Young's modulus": {"bar": "missed, with an error in a change of 21% (23% among films), against a bar of 11% and 64% for predicting no change", "least_change_taken_as_resolved": "26%"}, "refractive index": {"bar": "missed, with an error in a change of 4.1% among films, against a bar of 3.5% and 19% for predicting no change", "least_change_taken_as_resolved": "7%"}, "dielectric constant κ": {"bar": "missed, with an error in a change of 37% (45% among films), against a bar of 15% and 90% for predicting no change", "least_change_taken_as_resolved": "57%"}, "mean bond length": {"bar": "missed, with an error in a change of 2.7% among films, against a bar of 2% and 22% for predicting no change", "least_change_taken_as_resolved": "4%"}, "mean coordination number": {"bar": "missed, with an error in a change of 13% (15% among films), against a bar of 10% and 69% for predicting no change", "least_change_taken_as_resolved": "17%"}}}, "density_g_per_cm3": {"mean": 6.23, "standard_error": 0.05, "cells": 6}, "youngs_modulus_gpa": {"mean": 134.373, "standard_error": 3.628, "cells": 6}, "refractive_index": {"mean": 2.084, "standard_error": 0.012, "cells": 4}, "static_dielectric_constant": {"mean": 14.604, "standard_error": 0.648, "cells": 4}, "tauc_gap_ev": {"mean": 2.471, "standard_error": 0.082, "cells": 4}, "mean_coordination": {"mean": 5.65, "standard_error": 0.033, "cells": 6}, "mean_bond_length_angstrom": {"mean": 2.056, "standard_error": 0.002, "cells": 6}, "formation_energy_ev_per_atom": {"mean": -2.012, "standard_error": 0.005, "cells": 6}, "reuss_lower_bound_on_youngs_modulus_gpa": 124.589, "neighbours": {"Al": {"O": {"number": 4.683, "median_distance_angstrom": 1.832}}, "In": {"O": {"number": 5.982, "median_distance_angstrom": 2.167}}, "O": {"Al": {"number": 0.505, "median_distance_angstrom": 1.832}, "In": {"number": 0.866, "median_distance_angstrom": 2.167}, "Sn": {"number": 1.811, "median_distance_angstrom": 2.066}}, "Sn": {"O": {"number": 5.831, "median_distance_angstrom": 2.066}}}, "spectrum": {"note": "Near and below the gap it includes the defect states that so fast a quench leaves.", "photon_energy_ev": [1.5, 2.0, 2.5, 3.0, 3.5, 4.0, 4.5, 5.0, 5.5], "epsilon_2": [0.0, 0.017, 0.064, 0.167, 0.445, 0.74, 1.009, 1.265, 1.498]}, "notes_on_the_results": {"remarks": ["HSE06's highest filled and lowest empty levels at Γ, which may be a defect's, lie 2.31, 1.87, 2.47, 2.40 eV apart in the cells. It puts the six levels on each side of the gap 1.12 eV further apart, on average, than r²SCAN does.", "Tauc's line is fitted to the cells' mean r²SCAN spectrum of independent electrons, raised by that much, where α is 30,000 to 200,000 cm⁻¹. α first reaches 10,000 cm⁻¹ at 2.90 eV and 100,000 cm⁻¹ at 4.50 eV.", "The cells' own indices are 2.106, 2.082, 2.094, 2.052, and those cells' mean density is 6.275 g/cm³.", "These cells' mean spectrum absorbs at the index's wavelength (α is about 1,000 cm⁻¹), so that figure is the real part."]}, "run_times": ["r²SCAN response to a field in our DFT code, 4 runs (97 to 100 atoms): 26 to 28 s each on one H100."]}